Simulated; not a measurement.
{"title": "Ge₂H₆(g) → Ge₂H₅* + H*, at two neighbouring rebonded atoms at a step's foot (bare Si and bare Si) on otherwise H-covered Si(001)-2×1 with rebonded SB steps", "sort": "dissociative adsorption", "process": "epitaxy on Si from the vapour, or its doping, pretreatment or contamination", "equation": "Ge₂H₆(g) → Ge₂H₅* + H*", "surface": "H-covered Si(001)-2×1 with rebonded SB steps: a strip of the top layer, three dimers long, that repeats every eight surface spacings. The steps cross its dimer rows, and the lower terrace's first atoms are bonded to their edges. Each dangling bond bears H, except at the reacting site. The site is two neighbouring rebonded atoms at a step's foot (Si and Si), which are bare. What it costs to uncover a site isn't counted. In the equation, * marks a group on the surface.", "molecules": ["digermane"], "series": [{"series": "dissociative adsorption, as the face changes (reaction: Ge₂H₆(g) → Ge₂H₅* + H*; crystal: Si; cover of the other sites: H)", "what_changes": "the face", "here": "(001)-2×1 with rebonded SB steps, at two neighbouring rebonded atoms at a step's foot (bare Si and bare Si)"}, {"series": "dissociative adsorption, as the reaction changes (crystal: Si; face: (001)-2×1 with rebonded SB steps; cover of the other sites: H; at two neighbouring rebonded atoms at a step's foot (bare Si and bare Si))", "what_changes": "the reaction", "here": "Ge₂H₆(g) → Ge₂H₅* + H*"}, {"series": "dissociative adsorption, as the cover of the other sites changes (reaction: Ge₂H₆(g) → Ge₂H₅* + H*; crystal: Si; face: (001)-2×1 with rebonded SB steps; at two neighbouring rebonded atoms at a step's foot (bare Si and bare Si))", "what_changes": "the cover of the other sites", "here": "H"}, {"series": "dissociative adsorption, as the site changes (reaction: Ge₂H₆(g) → Ge₂H₅* + H*; crystal: Si; face: (001)-2×1 with rebonded SB steps; cover of the other sites: H)", "what_changes": "the site", "here": "at two neighbouring rebonded atoms at a step's foot (bare Si and bare Si)"}], "method": {"slab": "The slab has 7 atomic layers, and was built at the bulk's r²SCAN+rVV10 lattice constants. Its lowest two layers are held, as is the underside's ending of H. The top's reconstruction and cover were chosen, and weren't tested against others. For this record DFT relaxed all but the 128 held atoms of the slab's 294 (Si₂₀₄H₉₀), in a periodic cell of 15.37 by 30.75 Å at 90° (4.73 nm²) that is 25 Å high.", "dft": "Plane-wave PAW DFT in our DFT code, with a cutoff of 510 eV (around which the plane waves fade out), the single k-point (0.25, 0.25), Gaussian smearing of 0.02 eV and a dipole correction. Each gas is one molecule in a box, at the same cutoff. Structures were converged on r²SCAN+rVV10's own forces, to 0.03 eV/Å unless a doubt says otherwise, by our optimiser, in which a learned potential only chooses the next point. Each energy is then a single point with a search for lower electronic states, magnetic ones included. The values in HSE06-D3(BJ), rev-vdW-DF2 and RPBE are such single points on r²SCAN+rVV10's structures, and not those methods' own minima or saddles. RPBE has no dispersion term, so can put a state that dispersion binds, as it does a large adsorbed molecule, far too high.", "search": "Paths were searched with the potential PET-MAD (PET-MAD-S 1.6, learned from r²SCAN without spin), with D3(BJ) added. From 2 choices of reacting atoms it relaxed 112 poses with the bonds half made, tried to climb from 16 of them to saddles, and drove the bonds from 10 other starts, and found 13 paths, repeats included. 3 of the lowest paths were then tried in DFT. The record gives one that runs downhill from the gas if there is one, and otherwise the lowest, preferring those without side reactions. Each saddle has a negative curvature in DFT, and was followed down on both sides. A lower path, or another reaction altogether, may exist. Any barrier between the gas and the path's start wasn't searched for in DFT.", "zero_point_terms": "They are harmonic, from the vibrations of 15 atoms at and around the reacting bonds, with all the others held. Each is for r²SCAN+rVV10's own states, and needn't suit a method whose value is between others."}, "known_errors": ["This sort of step missed our check against measurements. Against 3 measured activation energies of hydrides' and HCl's sticking on Si(001) and Ge(001), with zero-point terms added and the lowest of our mechanisms for each, r²SCAN+rVV10 was off by 0.33 eV on average (98% of their mean size), and too low in each. On the same structures the error was 0.26 eV (77%) in HSE06-D3(BJ), 0.21 eV (62%) in rev-vdW-DF2, 0.19 eV (57%) in RPBE. An apparent activation energy of sticking is only a rough measure of the saddle's energy from the gas.", "In 94 random steps of this kind, a second search with two to four times the tries found a path more than 0.1 eV lower, or one with no barrier, in 6, where barriers averaged 1.0 eV. Six slower ones hadn't ended, and neither search can find a mechanism that wasn't among its routes.", "On our structures, mostly of non-metals, VASP's single points repeated 133 of r²SCAN+rVV10's barriers to 0.008 eV on average (1% of their mean size), and 159 reaction energies to 0.012 eV (1%). A finer k-mesh moved such values by under 0.01 eV on average (under 1%), and by 0.17 eV at most.", "Energies are electronic ones, extrapolated to no smearing, with no zero-point, thermal or entropy terms and no spin–orbit coupling. They hold for this slab and coverage, and the slab's size wasn't varied for this case."], "doubts": ["Some of these results are doubtful; see the notes after them."], "reacting_bonds": {"site_and_mechanism": "Ge₂H₅ goes to a surface Si atom and H to the other", "bonds_to_form": ["Ge296–Si24", "H297–Si23"], "bonds_to_break": ["Ge296–H297"]}, "outcome": "One saddle was found on the path.", "values": [{"quantity": "barrier", "definition": "The energy of the saddle less that of the path's start.", "eV": {"r²SCAN+rVV10": 0.05, "HSE06-D3(BJ)": 0.08, "rev-vdW-DF2": 0.04, "RPBE": -0.08}, "agreement": "The slab's 3 methods with dispersion span 0.04 eV. RPBE, without dispersion, has the opposite sign to r²SCAN+rVV10.", "zero_point_term_to_add_eV": {"r²SCAN+rVV10": -0.01}}, {"quantity": "saddle's energy from the gas", "definition": "The energy of the saddle less that of the reactants apart. It's negative where the saddle lies below the gas's level.", "eV": {"r²SCAN+rVV10": -0.38, "HSE06-D3(BJ)": -0.54, "rev-vdW-DF2": -0.6, "RPBE": 0.0}, "agreement": "The slab's 3 methods with dispersion agree on the sign, and span 0.22 eV, or 58% of r²SCAN+rVV10's value.", "zero_point_term_to_add_eV": {"r²SCAN+rVV10": -0.02}}, {"quantity": "reverse barrier", "definition": "The energy of the saddle less that of the path's end.", "eV": {"r²SCAN+rVV10": 2.4, "HSE06-D3(BJ)": 2.45, "rev-vdW-DF2": 2.16, "RPBE": 2.07}, "agreement": "The slab's 3 methods with dispersion span 0.29 eV, or 12% of r²SCAN+rVV10's value.", "zero_point_term_to_add_eV": {"r²SCAN+rVV10": -0.07}}, {"quantity": "largest rise", "definition": "Each method's own largest rise from one state to a later one, between the reactants and the products, among the states that it calculated. In r²SCAN+rVV10 it's from the path's start to the saddle.", "eV": {"r²SCAN+rVV10": 0.05, "HSE06-D3(BJ)": 0.08, "rev-vdW-DF2": 0.04, "RPBE": 0.07}, "agreement": "The slab's 3 methods with dispersion span 0.04 eV.", "zero_point_term_to_add_eV": {"r²SCAN+rVV10": -0.01}}, {"quantity": "adsorption energy", "definition": "The energy of the path's start less that of the reactants apart. It's negative where the gas binds, before it reacts. Only places near the reacting sites were searched.", "eV": {"r²SCAN+rVV10": -0.42, "HSE06-D3(BJ)": -0.63, "rev-vdW-DF2": -0.64, "RPBE": 0.07}, "agreement": "The slab's 3 methods with dispersion agree on the sign, and span 0.22 eV, or 52% of r²SCAN+rVV10's value. RPBE, without dispersion, has the opposite sign to r²SCAN+rVV10.", "zero_point_term_to_add_eV": {"r²SCAN+rVV10": -0.01}}, {"quantity": "reaction energy", "definition": "The energy of the path's end less that of the reactants apart. It's negative where the step releases energy. The product is the minimum in which this path ends, and may not be the lowest.", "eV": {"r²SCAN+rVV10": -2.78, "HSE06-D3(BJ)": -2.99, "rev-vdW-DF2": -2.76, "RPBE": -2.07}, "agreement": "The slab's 3 methods with dispersion agree on the sign, and span 0.23 eV, or 8% of r²SCAN+rVV10's value. RPBE, without dispersion, has the same sign as r²SCAN+rVV10.", "zero_point_term_to_add_eV": {"r²SCAN+rVV10": 0.04}}], "rate_constants": {"about": "log₁₀ of rates in s⁻¹ over one saddle at one site, by harmonic transition-state theory. Each takes its method's energies, and r²SCAN+rVV10's quantum vibrations of the atoms that the zero-point terms cover, with those under 50 cm⁻¹ raised to that. The spread is that of the methods with dispersion. It isn't the whole error, since tunnelling, other paths, anharmonic motion and the other atoms' entropy are left out. None is given where a barrier is too low for the theory, or from a molecule that the method binds by under 3kT. They haven't been checked against measurements, and aren't rates of growth or etching.", "tables": [{"of": "From the gas over the saddle. It's for a free site and an ideal gas at 1 Torr, and holds while adsorbed molecules mostly desorb again. None is given where they would mostly fill the site.", "rates": [{"celsius": 400, "log10_per_second": {"r²SCAN+rVV10": 3.8, "HSE06-D3(BJ)": null, "rev-vdW-DF2": null, "RPBE": 1.1}}, {"celsius": 600, "log10_per_second": {"r²SCAN+rVV10": 3.3, "HSE06-D3(BJ)": 4.3, "rev-vdW-DF2": null, "RPBE": 1.2}}, {"celsius": 800, "log10_per_second": {"r²SCAN+rVV10": 3.1, "HSE06-D3(BJ)": 3.9, "rev-vdW-DF2": 4.1, "RPBE": 1.3}, "spread_in_decades": 1.0}, {"celsius": 1000, "log10_per_second": {"r²SCAN+rVV10": 2.9, "HSE06-D3(BJ)": 3.6, "rev-vdW-DF2": 3.8, "RPBE": 1.4}, "spread_in_decades": 0.9}]}, {"of": "From the path's start over the saddle. The molecule can desorb instead, so this doesn't rank gases by how readily they react.", "rates": [{"celsius": 400, "log10_per_second": {"r²SCAN+rVV10": 11.9, "HSE06-D3(BJ)": 11.6, "rev-vdW-DF2": null, "RPBE": null}}, {"celsius": 600, "log10_per_second": {"r²SCAN+rVV10": 11.9, "HSE06-D3(BJ)": 11.7, "rev-vdW-DF2": null, "RPBE": null}}, {"celsius": 800, "log10_per_second": {"r²SCAN+rVV10": 12.0, "HSE06-D3(BJ)": 11.8, "rev-vdW-DF2": null, "RPBE": null}}, {"celsius": 1000, "log10_per_second": {"r²SCAN+rVV10": 12.0, "HSE06-D3(BJ)": 11.8, "rev-vdW-DF2": null, "RPBE": null}}]}, {"of": "Backwards from the path's end over the saddle.", "rates": [{"celsius": 400, "log10_per_second": {"r²SCAN+rVV10": -4.7, "HSE06-D3(BJ)": -5.0, "rev-vdW-DF2": -2.9, "RPBE": -2.2}, "spread_in_decades": 2.1}, {"celsius": 600, "log10_per_second": {"r²SCAN+rVV10": -0.6, "HSE06-D3(BJ)": -0.9, "rev-vdW-DF2": 0.7, "RPBE": 1.3}, "spread_in_decades": 1.6}, {"celsius": 800, "log10_per_second": {"r²SCAN+rVV10": 1.9, "HSE06-D3(BJ)": 1.7, "rev-vdW-DF2": 3.0, "RPBE": 3.5}, "spread_in_decades": 1.3}, {"celsius": 1000, "log10_per_second": {"r²SCAN+rVV10": 3.7, "HSE06-D3(BJ)": 3.5, "rev-vdW-DF2": 4.6, "RPBE": 5.0}, "spread_in_decades": 1.1}]}]}, "states": {"about": "All of these are r²SCAN+rVV10's, unless a key names another method. An atom's number is its place in the cell, and a bonded neighbour is any atom within about 1.3 times the sum of the covalent radii, which at a saddle can be a mere contact. Energies count from the surface before the step, with any arriving gas far away. An imaginary wavenumber is from DFT's curvature along a direction that the optimiser's model gave, so its size is a lower limit. Stiff vibrations are the harmonic ones above 1300 cm⁻¹, of the atoms around the reacting bonds alone. Bader's charges are left out where their basins were doubtful, and on a slab with covalent bonds between like atoms, where their signs can mislead. Löwdin's are on another scale, and are too positive by the electrons that their orbitals miss, as their mean shows. Atoms' moments are Hirshfeld's. A slab's gap and edges are those of the whole thin slab at its k-points, surface states and underside included, so they aren't the material's own. Those points omit Γ, so they can overstate even the slab's gap, and serve only to compare states. Where a molecule has no bound empty level, its LUMO is a state of its box. The dipole is the whole cell's, and is positive where its positive end is on top.", "in_order": [{"state": "the surface before the step", "is": "a minimum", "bonded_neighbours_Å": {"Si23": "Si55 2.37, Si54 2.38, Si27 2.50", "Si24": "Si55 2.37, Si56 2.38, Si28 2.50"}, "loewdin_charges_e": {"Si23": 0.04, "Si24": 0.04, "mean of all atoms": 0.04}, "moments_muB": {"cell": 0.0, "Si24": -0.59, "Si23": 0.59}, "gap_eV": {"r²SCAN+rVV10": 1.2, "HSE06-D3(BJ)": 1.56}, "band_edges_from_the_vacuum_eV": {"r²SCAN+rVV10": {"highest_filled": -5.09, "lowest_empty": -3.89}, "HSE06-D3(BJ)": {"highest_filled": -5.27, "lowest_empty": -3.71}}, "dipole_e_Å": 0.45}, {"state": "the arriving gas", "is": "a molecule of Ge₂H₆", "lengths_Å": {"Ge296–H297": 1.52}, "stiff_vibrations_per_cm": [2136, 2141, 2145, 2146, 2155, 2156], "bonded_neighbours_Å": {"Ge296": "H298 1.52, H299 1.52, H297 1.52, Ge295 2.40", "H297": "Ge296 1.52"}, "loewdin_charges_e": {"Ge296": 0.28, "H297": -0.04, "mean of all atoms": 0.04}, "homo_lumo_gap_eV": {"r²SCAN+rVV10": 6.99, "HSE06-D3(BJ)": 7.16}}, {"state": "the path's start", "is": "a minimum", "energy_eV": -0.42, "lengths_Å": {"Ge296–Si24": 3.89, "H297–Si23": 1.71, "Ge296–H297": 1.64}, "stiff_vibrations_per_cm": [1731, 2117, 2123, 2151, 2167, 2186], "bonded_neighbours_Å": {"Si23": "H297 1.71, Si55 2.36, Si54 2.39, Si27 2.49", "Si24": "Si55 2.41, Si56 2.44, Si28 2.57", "Ge296": "H299 1.52, H298 1.53, H297 1.64, Ge295 2.40", "H297": "Ge296 1.64, Si23 1.71"}, "loewdin_charges_e": {"Si23": 0.24, "Si24": -0.22, "Ge296": 0.39, "H297": -0.09, "mean of all atoms": 0.04}, "gap_eV": {"r²SCAN+rVV10": 0.91, "HSE06-D3(BJ)": 1.29}, "dipole_e_Å": 0.84}, {"state": "the saddle", "is": "a saddle", "energy_eV": -0.38, "lengths_Å": {"Ge296–Si24": 3.47, "H297–Si23": 1.7, "Ge296–H297": 1.69}, "angles_deg": {"H297–Ge296–Si24": 70, "Ge296–H297–Si23": 156}, "imaginary_wavenumber_per_cm": 24, "stiff_vibrations_per_cm": [1491, 2086, 2096, 2133, 2155, 2168], "bonded_neighbours_Å": {"Si23": "H297 1.70, Si55 2.36, Si54 2.40, Si27 2.49", "Si24": "Si55 2.38, Si56 2.44, Si28 2.56", "Ge296": "H299 1.52, H298 1.54, H297 1.69, Ge295 2.40", "H297": "Ge296 1.69, Si23 1.70"}, "loewdin_charges_e": {"Si23": 0.21, "Si24": -0.16, "Ge296": 0.34, "H297": -0.08, "mean of all atoms": 0.04}, "gap_eV": {"r²SCAN+rVV10": 0.99, "HSE06-D3(BJ)": 1.32}, "dipole_e_Å": 0.71}, {"state": "the path's end", "is": "a minimum", "energy_eV": -2.78, "lengths_Å": {"Ge296–Si24": 2.39, "H297–Si23": 1.49, "Ge296–H297": 3.82}, "stiff_vibrations_per_cm": [2096, 2108, 2111, 2134, 2146, 2159], "bonded_neighbours_Å": {"Si23": "H297 1.49, Si55 2.39, Si54 2.40, Si27 2.50", "Si24": "Ge296 2.39, Si55 2.39, Si56 2.40, Si28 2.51", "Ge296": "H299 1.53, H298 1.53, Si24 2.39, Ge295 2.41", "H297": "Si23 1.49"}, "loewdin_charges_e": {"Si23": 0.17, "Si24": 0.06, "Ge296": 0.14, "H297": -0.05, "mean of all atoms": 0.04}, "gap_eV": {"r²SCAN+rVV10": 1.42, "HSE06-D3(BJ)": 1.85}, "dipole_e_Å": 0.48}]}, "structures": {"about": "Positions in Å of the reacting groups and the atoms that hold them, with the vacuum along +z. The slab is periodic in its plane, so two bonded atoms may be printed a cell apart. The minima and saddles are r²SCAN+rVV10's.", "the path's start": "Si23 7.77 10.71 13.46; Si24 11.49 10.54 14.04; Si27 7.76 13.20 13.53; Si28 11.46 13.08 13.59; Si54 5.73 9.85 12.55; Si55 9.75 9.85 12.51; Si56 13.36 9.90 12.61; Ge295 9.90 7.94 16.29; Ge296 8.58 9.93 16.55; H297 7.89 10.16 15.07; H298 7.28 9.81 17.34; H299 9.26 11.26 16.84; H300 11.32 8.24 16.74; H301 9.27 6.83 17.12; H302 9.84 7.58 14.81", "the saddle": "Si23 7.79 10.69 13.51; Si24 11.44 10.57 13.94; Si27 7.76 13.19 13.53; Si28 11.46 13.10 13.58; Si54 5.74 9.85 12.58; Si55 9.72 9.85 12.46; Si56 13.37 9.89 12.62; Ge295 10.60 8.60 17.06; Ge296 9.14 10.42 16.53; H297 8.35 10.22 15.04; H298 7.80 10.39 17.29; H299 9.66 11.85 16.58; H300 12.01 9.16 17.08; H301 10.24 7.94 18.39; H302 10.46 7.57 15.94", "the path's end": "Si23 7.71 10.63 13.73; Si24 11.51 10.63 13.75; Si27 7.75 13.13 13.57; Si28 11.47 13.13 13.57; Si54 5.77 9.88 12.56; Si55 9.61 9.85 12.52; Si56 13.45 9.88 12.56; Ge295 13.21 8.14 16.33; Ge296 11.43 9.73 15.96; H297 7.72 10.14 15.14; H298 10.09 9.01 16.17; H299 11.51 10.84 17.02; H300 14.38 8.79 17.06; H301 12.72 6.94 17.15; H302 13.71 7.63 14.98"}, "notes_on_the_results": {"doubts": ["At the saddle none of the step's own bonds is clearly forming or breaking: each is either well beyond a bond's length or little changed by the unstable mode, in which H301 moves most. So it's either a very loose saddle or that of another motion on the way, such as a group's turning. Values that rest on it are this path's, and a better path may lie lower."]}, "run_times": ["relaxations with the learned potential PET-MAD and D3(BJ) (294 atoms): 71 s on 8 vCPUs (AMD EPYC).", "r²SCAN+rVV10 relaxation in our DFT code, with the learned potential PET-MAD choosing the steps, 5 runs (294 atoms): 147 to 1,146 s each on 16 vCPUs (AMD EPYC, Intel Xeon).", "a run of our DFT code that needed more memory, 7 runs (294 to 302 atoms): 165 to 494 s each on 16 vCPUs (AMD EPYC, Intel Xeon).", "r²SCAN+rVV10 single point in our DFT code, with a search for lower electronic states, 11 runs (294 to 302 atoms): 199 to 699 s each on 32 vCPUs (AMD EPYC).", "search for the step's paths with the learned potential PET-MAD and D3(BJ) (302 atoms): 4,120 s on 16 vCPUs (Intel Xeon).", "r²SCAN+rVV10 relaxation of a molecule in our DFT code, with the learned potential PET-MAD choosing the steps (8 atoms): 21 s on 8 vCPUs (AMD EPYC).", "r²SCAN+rVV10 single point of a molecule in our DFT code, with a search for lower electronic states (8 atoms): 20 s on 8 vCPUs (AMD EPYC).", "r²SCAN+rVV10 search for saddles and their ends in our DFT code, with the learned potential PET-MAD choosing the steps (302 atoms): 7,797 s on 32 vCPUs (AMD EPYC).", "r²SCAN+rVV10 relaxation in our DFT code, with the learned potential PET-MAD choosing the steps, 3 runs (302 atoms): 226 to 946 s each on 32 vCPUs (AMD EPYC).", "rev-vdW-DF2 single point of a molecule in our DFT code, with a search for lower electronic states (8 atoms): 14 s on 8 vCPUs (AMD EPYC).", "RPBE single point of a molecule in our DFT code, with a search for lower electronic states (8 atoms): 6 s on 8 vCPUs (AMD EPYC).", "HSE06-D3(BJ) single point of a molecule in our DFT code, with a search for lower electronic states (8 atoms): 18 s on 8 vCPUs (AMD EPYC).", "rev-vdW-DF2 single point in our DFT code, with a search for lower electronic states (294 atoms): 193 s on 32 vCPUs (AMD EPYC).", "RPBE single point in our DFT code, with a search for lower electronic states (294 atoms): 296 s on 16 vCPUs (AMD EPYC).", "HSE06-D3(BJ) single point in our DFT code, with a search for lower electronic states (294 atoms): 47 s on one H200.", "rev-vdW-DF2 single points on 3 structures in our DFT code, with a search for lower electronic states (302 atoms): 433 s on 32 vCPUs (AMD EPYC).", "RPBE single points on 3 structures in our DFT code, with a search for lower electronic states (302 atoms): 628 s on 16 vCPUs (AMD EPYC).", "HSE06-D3(BJ) single points on 3 structures in our DFT code, with a search for lower electronic states (302 atoms): 135 s on one H200.", "r²SCAN+rVV10 force constants by finite differences in our DFT code, 4 runs (294 to 302 atoms): 3,837 to 4,461 s each on 16 vCPUs (AMD EPYC).", "r²SCAN+rVV10 force constants by finite differences in our DFT code (8 atoms): 106 s on 8 vCPUs (AMD EPYC)."]}